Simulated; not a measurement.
{"material": "R-3 Pd₂₀Te₇(11-20) on Im-3m Ta(110)", "family": "joints between two conductors", "design": {"substrate": "Ta", "film": "Pd20Te7", "fit": 1}, "method": "One abrupt interface between two stoichiometric slabs in vacuum, at 0 K, with the film strained to the substrate. Indices are on the axes of each space group's standard setting. Each crystal was relaxed beforehand in r²SCAN+rVV10 in VASP. The learned potential PET-MAD ranked its faces and endings, and with D3 chose the arrangement, and but for magnetic metals and some other magnets set the film's thinning and inner displacements and each slab's far face, which DFT holds as they are. r²SCAN+rVV10 in our DFT code (PAW, 480 eV, dipole correction) relaxed up to 6 Å on each side of the interface, and the same atoms of each slab alone, for up to three pairs of endings. The values are those of the pair with the highest work of separation less the cost of its two cuts, which is the potential's less what the bare slabs gain in DFT.", "check_against_measurements": {"summary": "The works were compared with published values for 30 pairs. The 6 pairs of solid elements, whose values rest on estimated surface energies, were 0.27 J/m² off (root mean square), but the 24 of a metal on a carbide, nitride or boride, mostly measured as liquid drops and then raised by 28% (the median by which the solid metals' calculated surface energies exceed their liquids' measured surface tensions), were 1.3 J/m² too high on average, and their differences hardly beat predicting none (1.15 against 1.26 J/m²). The work functions of 41 faces, nearly all of elements, were 0.31 eV off, and 0.11 eV too low on average. Works between other compounds, and the distance, are unchecked. About a fifth of the library was added after this comparison: most of its magnets, ordered alloys and semimetals, every crystal of over 24 atoms, and those with Pr, Nd or a noble gas.", "properties": {"work of separation": {"bar": "missed, with an error in a change of 1.18 J/m², against a bar of 0.45 and 1.44 for predicting no change", "least_change_taken_as_resolved": "1.45 J/m²"}, "contact potential": {"bar": "missed, with an error in a change of 0.41 eV, against a bar of 0.30 and 0.82 for predicting no change", "least_change_taken_as_resolved": "0.45 eV"}}}, "warnings": ["Only those faces of Pd₂₀Te₇ that have small cells were tried, so it may have one of lower energy.", "Nothing tests how far the two crystals would react in time, or whether this interface could be grown. Other faces, endings or oxygen contents can give very different values."], "caution": "Some of these results are doubtful; see the notes after them.", "substrate": {"formula": "Ta", "space_group": "Im-3m", "lattice_lengths_A": [3.294, 3.294, 3.294], "face": "(110)", "cells_in_the_ending": 1, "outer_planes_before_relaxing": "Ta, Ta at 2.3 Å", "bare_work_function_eV": 4.95}, "film": {"formula": "Pd20Te7", "space_group": "R-3", "lattice_lengths_A": [11.879, 11.879, 11.262], "face": "(11-20)", "cells_in_the_ending": 1, "outer_planes_before_relaxing": "Pd₂Te, Pd₃ at 0.6 Å, PdTe at 0.9 Å, Pd at 1.2 Å", "on_the_relaxed_bare_face": "each element's outermost atom lies at a depth of 0.0 Å for Te and 0.3 Å for Pd", "note": "The lattice lengths are the unstrained crystal's, and the bare levels the strained film's.", "bare_work_function_eV": 4.88}, "fit": "1 cell of Pd₂₀Te₇(11-20) on 10 of Ta(110), with [1-10-1] along [1-12], in 76.7 Å² and 104 atoms; the film is strained by +3.4% and −3.9% in the plane and +0.8% along its normal", "values": {"work_of_separation_J_per_m2": 4.17, "shortest_distance_across_A": 2.62, "contact_potential_eV": -0.08}, "standard_errors": {"work_of_separation_J_per_m2": 0.12, "contact_potential_eV": 0.06, "shortest_distance_across_A": 0.01}, "definitions": {"work_of_separation_J_per_m2": "The energy to part the interface into two relaxed slabs, with the film still strained.", "shortest_distance_across_A": "The shortest distance between an atom of the substrate and one of the film.", "contact_potential_eV": "The film's work function less the substrate's, on the bare faces that join.", "standard_errors": "Rough allowances for tied endings, a field in a slab, charge in r²SCAN's bands or a semimetal's gap on the k-mesh. They aren't statistical, and leave out the method's own error."}, "search": ["the learned potential PET-MAD, with D3's dispersion, relaxed 30 placings of 3 pairs of endings, and has a work of separation of 4.18 J/m² for this one", "Pd₂₀Te₇ ends, before relaxing and in one cell of its face, in Pd₂Te, Pd₃ at 0.6 Å, PdTe at 0.9 Å, Pd at 1.2 Å"], "other_endings": ["in the same DFT with Pd₂₀Te₇ ending in Pd₂Te, Pd₂Te at 1.0 Å, Pd₃ at 1.4 Å, PdTe at 1.8 Å, which ranks 0.12 J/m² behind: contact potential −0.19 eV and work of separation 3.93 J/m², with a bare work function of 4.76 eV for Pd₂₀Te₇ and Pd–Ta nearest across (its joined cell's furthest atom, of Pd, moved 2.45 Å; less sure, for a rearranged joined cell, a rearranged bare slab and a slab that may have changed form)", "in the same DFT with Pd₂₀Te₇ ending in Pd₂Te, Pd₂Te at 0.7 Å, Pd₂Te at 1.6 Å, Pd₃ at 2.1 Å, which ranks 0.36 J/m² behind: contact potential −0.21 eV and work of separation 3.81 J/m², with a bare work function of 4.74 eV for Pd₂₀Te₇ and Pd–Ta nearest across (its joined cell's furthest atom, of Pd, moved 2.21 Å; less sure, for a rearranged joined cell)", "another pair of endings ties with the first, in this ranking or in the potential's alone, so its values could have come first"], "bonding": "shortest distance across 2.62 Å (Pd–Ta, the film's atom first); contacts within 1.17 times their covalent radii and 0.7 Å of both atoms' shortest: Pd–Ta 40.4 per nm² at 2.62–3.26 Å, Te–Ta 7.8 per nm² at 2.82–3.23 Å", "structure": {"cell_A": [[0.0, 8.069, 0.0], [-9.509, 2.69, 0.0], [0.0, 0.0, 35.84]], "symbols": "Ta Ta Ta Ta Ta Ta Ta Ta Ta Ta Ta Ta Ta Ta Ta Ta Ta Ta Ta Ta Ta Ta Ta Ta Ta Ta Ta Ta Ta Ta Ta Ta Ta Ta Ta Ta Ta Ta Ta Ta Ta Ta Ta Ta Ta Ta Ta Ta Ta Ta Te Pd Pd Pd Pd Te Pd Pd Te Pd Pd Pd Te Pd Pd Pd Pd Te Pd Pd Te Pd Pd Pd Te Pd Pd Te Pd Pd Pd Pd Te Pd Pd Te Pd Pd Pd Te Pd Pd Pd Pd Te Pd Pd Te Pd Pd Pd Te Pd Pd", "substrate_atoms": 50, "positions_from_the_learned_potential_A": [[-6.66, 2.69, 6.81], [-5.71, 4.03, 9.02], [-6.66, 2.69, 11.38], [-5.71, 4.05, 13.74], [-6.63, 2.71, 16.01], [-7.61, 5.38, 6.81], [-6.66, 6.72, 9.02], [-7.61, 5.38, 11.38], [-6.65, 6.73, 13.75], [-7.62, 5.38, 16.03], [-8.56, 8.07, 6.81], [-7.61, 9.41, 9.02], [-8.56, 8.07, 11.38], [-7.6, 9.42, 13.74], [-8.56, 8.06, 16.0], [-3.8, 2.69, 6.81], [-2.85, 4.03, 9.02], [-3.8, 2.69, 11.38], [-2.87, 4.02, 13.74], [-3.82, 2.71, 16.08], [-4.75, 5.38, 6.81], [-3.8, 6.72, 9.02], [-4.75, 5.38, 11.38], [-3.8, 6.73, 13.74], [-4.78, 5.45, 16.0], [-5.7, 8.07, 6.81], [-4.75, 9.41, 9.02], [-5.71, 8.07, 11.38], [-4.76, 1.36, 13.76], [-5.74, 8.09, 16.06], [-9.51, 10.76, 6.81], [-8.56, 4.03, 9.02], [0.0, 8.07, 11.38], [-8.55, 4.03, 13.73], [-9.46, 10.73, 15.99], [-0.95, 2.69, 6.81], [-9.51, 6.72, 9.02], [-0.95, 2.69, 11.38], [-9.51, 6.74, 13.7], [-0.96, 2.63, 15.91], [-1.9, 5.38, 6.81], [-0.95, 6.72, 9.02], [-1.9, 5.38, 11.38], [-0.94, 6.73, 13.71], [-1.89, 5.37, 15.93], [-2.85, 8.07, 6.81], [-1.9, 1.34, 9.02], [-2.85, 8.07, 11.38], [-1.92, 1.32, 13.74], [-2.88, 8.06, 16.04], [-5.3, 8.98, 29.03], [-3.98, 3.09, 28.54], [-7.46, 7.61, 28.58], [-4.77, 6.62, 28.1], [-9.32, 3.81, 27.92], [-7.0, 4.99, 28.3], [-2.33, 7.83, 27.37], [-2.4, 5.01, 27.38], [-0.06, 6.37, 27.76], [-7.14, 10.04, 27.11], [-9.29, 6.54, 26.82], [-5.09, 4.35, 26.53], [-1.99, 2.39, 26.97], [-4.52, 9.22, 26.41], [-6.64, 7.24, 26.07], [-0.18, 7.94, 25.58], [-7.69, 4.44, 25.69], [-3.79, 6.44, 25.53], [-1.23, 5.44, 24.89], [-3.24, 3.35, 24.71], [-5.86, 2.51, 24.63], [-2.7, 8.64, 24.3], [-7.91, 9.09, 24.21], [-0.64, 2.53, 24.39], [-7.82, 6.38, 23.96], [-5.36, 7.88, 23.75], [-5.45, 4.96, 23.7], [-0.66, 7.58, 23.03], [-8.13, 3.85, 22.86], [-3.04, 6.19, 22.82], [-0.02, 4.99, 22.47], [-4.41, 2.03, 22.39], [-2.23, 3.5, 22.31], [-6.78, 9.04, 21.47], [-7.02, 6.06, 21.41], [-4.67, 7.5, 21.05], [-2.22, 8.31, 20.96], [-4.56, 4.78, 20.96], [-0.25, 2.48, 20.75], [-6.8, 3.48, 20.54], [-9.15, 10.35, 20.51], [-1.78, 5.41, 20.38], [-4.97, 1.5, 18.18], [-3.17, 2.59, 19.99], [-8.56, 7.73, 20.02], [-6.86, 6.77, 18.19], [-8.6, 4.14, 18.27], [-1.71, 1.21, 18.34], [-7.75, 9.53, 18.12], [-4.07, 7.0, 18.34], [-5.84, 4.16, 18.18], [-3.17, 4.54, 18.28], [-1.07, 6.76, 18.11], [-0.3, 4.04, 18.03]], "relaxed_positions_A": [[-6.66, 2.69, 6.81], [-5.71, 4.03, 9.02], [-6.66, 2.69, 11.38], [-5.71, 4.04, 13.7], [-6.66, 2.72, 15.97], [-7.61, 5.38, 6.81], [-6.66, 6.72, 9.02], [-7.61, 5.38, 11.38], [-6.66, 6.74, 13.69], [-7.63, 5.4, 15.97], [-8.56, 8.07, 6.81], [-7.61, 9.41, 9.02], [-8.56, 8.07, 11.38], [-7.6, 9.42, 13.69], [-8.56, 8.07, 15.97], [-3.8, 2.69, 6.81], [-2.85, 4.03, 9.02], [-3.8, 2.69, 11.38], [-2.87, 4.03, 13.71], [-3.85, 2.73, 16.01], [-4.75, 5.38, 6.81], [-3.8, 6.72, 9.02], [-4.75, 5.38, 11.38], [-3.81, 6.74, 13.71], [-4.81, 5.46, 15.99], [-5.7, 8.07, 6.81], [-4.75, 9.41, 9.02], [-5.71, 8.07, 11.38], [-4.76, 1.35, 13.71], [-5.75, 8.1, 16.0], [-9.51, 10.76, 6.81], [-8.56, 4.03, 9.02], [0.0, 8.07, 11.38], [-8.55, 4.03, 13.69], [-9.47, 10.72, 15.96], [-0.95, 2.69, 6.81], [-9.51, 6.72, 9.02], [-0.95, 2.69, 11.38], [-9.52, 6.72, 13.68], [-0.97, 2.62, 15.94], [-1.9, 5.38, 6.81], [-0.95, 6.72, 9.02], [-1.9, 5.38, 11.38], [-0.95, 6.72, 13.68], [-1.9, 5.37, 15.94], [-2.85, 8.07, 6.81], [-1.9, 1.34, 9.02], [-2.85, 8.07, 11.38], [-1.91, 1.34, 13.71], [-2.88, 8.08, 16.03], [-5.29, 8.92, 29.07], [-3.97, 3.02, 28.58], [-7.45, 7.54, 28.63], [-4.76, 6.56, 28.14], [-9.31, 3.75, 27.96], [-6.98, 4.92, 28.35], [-2.32, 7.76, 27.42], [-2.39, 4.94, 27.42], [-0.05, 6.31, 27.81], [-7.13, 9.97, 27.15], [-9.28, 6.47, 26.87], [-5.08, 4.28, 26.58], [-1.98, 2.33, 27.01], [-4.51, 9.16, 26.46], [-6.63, 7.18, 26.11], [-0.17, 7.87, 25.62], [-7.68, 4.37, 25.74], [-3.78, 6.37, 25.58], [-1.22, 5.37, 24.94], [-3.23, 3.28, 24.76], [-5.85, 2.44, 24.67], [-2.69, 8.58, 24.34], [-7.9, 9.03, 24.26], [-0.63, 2.46, 24.44], [-7.81, 6.32, 24.01], [-5.35, 7.81, 23.79], [-5.43, 4.89, 23.75], [-0.65, 7.51, 23.08], [-8.13, 3.78, 22.88], [-3.0, 6.11, 22.86], [-0.02, 4.9, 22.52], [-4.36, 1.92, 22.45], [-2.26, 3.47, 22.34], [-6.75, 9.08, 21.49], [-7.0, 6.05, 21.49], [-4.65, 7.45, 21.09], [-2.22, 8.31, 21.05], [-4.56, 4.73, 21.0], [-0.24, 2.46, 20.77], [-6.84, 3.51, 20.52], [-9.15, 10.33, 20.52], [-1.73, 5.39, 20.38], [-4.93, 1.47, 18.11], [-3.24, 2.52, 20.02], [-8.52, 7.74, 20.07], [-6.81, 6.77, 18.1], [-8.57, 4.14, 18.18], [-1.69, 1.17, 18.41], [-7.71, 9.52, 18.08], [-4.03, 6.95, 18.24], [-5.82, 4.12, 18.13], [-3.14, 4.46, 18.31], [-1.02, 6.73, 18.07], [-0.2, 4.05, 18.0]], "largest_force_eV_per_A": 0.06}, "notes_on_the_results": {"warnings": ["The joined cell has rearranged, moving an atom of Pd in Pd₂₀Te₇ by 1.6 Å, and another search could end elsewhere.", "In the joined cell, through much of the slab of Pd₂₀Te₇, some distances between neighbours have changed by about 0.5 Å beyond any strain, so it may no longer have the structure that is named."]}, "run_times": ["structure search with the learned potential PET-MAD and D3 (104 atoms): 273 s on 16 vCPUs (AMD EPYC).", "r²SCAN+rVV10 relaxation of a slab in our DFT code, 7 runs (50 to 104 atoms): 70 to 604 s each on 16 vCPUs (Intel Xeon).", "r²SCAN+rVV10 single point of a slab in our DFT code, 7 runs (50 to 104 atoms): 93 to 370 s each on 16 vCPUs (Intel Xeon)."]}